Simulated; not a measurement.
{"formula": "La2IrTe", "space_group": "R-3m", "property": "Mössbauer parameters", "of": {"nucleus": "193Ir"}, "method": {"name": "r²SCAN+rVV10", "program": "dft", "known_error": "These runs use's own PAW data, which differ from the ground state's."}, "notes": ["Spin–orbit coupling is left out, which can move the gradients at and beside Ir and Te. In our tests it moved some heavy elements' by next to nothing, and Bi's in Bi₂Se₃ by over half."], "structure": {"cell": {"a": 4.276, "c": 22.646}, "sites": [["La", "6c", 0, 0, 0.2637], ["Ir", "3a", 0, 0, 0], ["Te", "3b", 0, 0, 0.5]], "relaxed_in": "r²SCAN+rVV10", "starting_structure": "a calculated one from the Alexandria database"}, "values": {"sites": {"Ir": {"isomer_shift_mm_per_s": 3.69, "quadrupole_splitting_mm_per_s": -1.42, "Vzz_1e21_V_per_m2": -9.2, "asymmetry": 0, "Vzz_axis": "along c"}}}, "ground_state": {"method": "r²SCAN+rVV10", "program": "dft", "energy_above_hull_meV_per_atom": 21, "magnetic_order": "none"}, "notes_on_the_results": {"notes": ["The parameters are for atoms at rest. Velocities are for the γ ray of 73 keV. The splitting has the sign of eQVzz, for the ground level's tabulated quadrupole moment Q of +751 mb (Stone, IAEA, INDC(NDS)-0833, 2021).", "By Löwdin's projections in the DFT code, Ir's d orbitals hold 8.24 electrons, and dxy + dx²−y² − (dxz + dyz)/2 − dz² is −0.03, with z along the axis of Vzz. These counts move charge from anions to cations, so they compare only between sites with like neighbours, and to about 0.03 electron. A positive imbalance makes Vzz more positive, but uneven p orbitals, which aren't counted, often outweigh it.", "The isomer shift is against Ir metal, from the density at the nucleus by a straight line that is fitted to the measured shifts of 7 sites. So few sites make the known error itself unsure, and five of them are complex ions, which we calculated in salts of our own choice."]}, "run_times": {"this_property": ["r²SCAN+rVV10 single point with electric field gradients (4 atoms, 8,788 k-points): 2.6 min on 4 vCPUs (Intel Xeon).", "r²SCAN+rVV10 single point with electric field gradients on a coarser k-mesh as a check (4 atoms, 4,000 k-points): 51 s on 4 vCPUs (Intel Xeon).", "r²SCAN+rVV10 single point (4 atoms, 2,048 k-points): 27 s on 4 vCPUs (AMD EPYC).", "Together these used 16 vCPU-minutes."]}}